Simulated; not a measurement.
{"formula": "NH4BeF3", "space_group": "P2_1/c", "property": "Seebeck coefficient against doping and temperature", "of": {"carriers": "holes"}, "method": {"name": "Boltzmann equation at a constant relaxation time, on r²SCAN's bands with spin–orbit coupling and without rVV10", "program": "The DFT code and BoltzTraP2 26.3.1", "known_error": "In our only tests with gaps over 1 eV in r²SCAN, on three oxides and TiCoSb, whose gaps reach 2.2 eV, it fell short of all 14 measured coefficients, typically by a third. Our checks add no k-points between the lines that a note describes, so a value can occasionally be off by several times what they show, above all where many bands cross near an edge, as in a supercell."}, "notes": ["Each mass is that of one parabolic band with as many holes and the same conductivity or Seebeck coefficient.", "The values without an axis are for grains of all orientations side by side. In so low a symmetry the axes are the conductivity's principal ones, which are found anew at each doping and temperature.", "While one sign of carrier conducts, the coefficient depends on how the relaxation time changes with energy, and not on its length. The second set of values has scattering in proportion to the density of states, which in doped crystals missed measurements by more, nearly always falling short, and sometimes had the wrong sign.", "Doping only moves the Fermi level in the static crystal's bands, which is crude at 10²¹ per cm³. Phonon drag and polarons are left out, and whether the crystal can be so doped or so heated isn't calculated.", "The remaining notes are on the crystal's structure and ground state.", "The gap in r²SCAN+rVV10 is typically 20 to 30% too narrow, by our tests."], "caution": "Some of these results are doubtful; see the notes after them.", "values": {"net_doping_per_cm3": [1e+18, 1e+19, 1e+20, 1e+21], "seebeck_coefficient_microvolt_per_K": {"300 K": [804, 606, 407, 210], "600 K": [864, 665, 467, 269], "900 K": [898, 699, 501, 303]}, "seebeck_coefficient_with_scattering_by_density_of_states_microvolt_per_K": {"300 K": [776, 578, 379, 182], "600 K": [842, 644, 446, 248], "900 K": [886, 687, 489, 291]}, "seebeck_coefficient_by_axis_microvolt_per_K": {"best conducting": {"300 K": [802, 604, 405, 205], "600 K": [851, 653, 454, 255], "900 K": [883, 685, 486, 288]}, "second": {"300 K": [785, 586, 388, 195], "600 K": [null, null, null, null], "900 K": [null, null, null, null]}, "third": {"300 K": [null, null, null, null], "600 K": [null, null, null, 284], "900 K": [924, 726, 528, 330]}}, "conductivity_over_relaxation_time_1e18_per_ohm_m_s": {"300 K": [0.002, 0.02, 0.19, 1.8], "600 K": [0.0011, 0.011, 0.11, 1.1], "900 K": [0.0008, 0.008, 0.079, 0.77]}, "conductivity_over_relaxation_time_by_axis_1e18_per_ohm_m_s": {"best conducting": {"300 K": [0.0045, 0.045, 0.44, 4.2], "600 K": [0.0024, 0.024, 0.24, 2.3], "900 K": [0.0016, 0.016, 0.16, 1.5]}, "second": {"300 K": [0.00087, 0.0087, 0.085, 0.75], "600 K": [null, null, null, null], "900 K": [null, null, null, null]}, "third": {"300 K": [null, null, null, null], "600 K": [0.00048, 0.0048, 0.048, 0.46], "900 K": [0.00038, 0.0038, 0.038, 0.37]}}, "fermi_level_below_the_valence_band_top_eV": {"300 K": [-0.19, -0.14, -0.08, -0.01], "600 K": [-0.44, -0.32, -0.2, -0.08], "900 K": [-0.7, -0.52, -0.34, -0.16]}, "conductivity_mass_in_electron_masses": {"300 K": [14, 14, 15, 16], "600 K": [25, 25, 25, 26], "900 K": [35, 35, 36, 37]}, "seebeck_mass_in_electron_masses": {"300 K": [11, 11, 11, 10], "600 K": [8.8, 8.8, 8.8, 8.5], "900 K": [7.6, 7.6, 7.6, 7.5]}, "highest_power_factor_over_relaxation_time_1e10_W_per_m_K2_s": {"300 K": 8.0, "600 K": 7.8, "900 K": 7.0}, "doping_at_that_power_factor_per_cm3": {"300 K": 1e+21, "600 K": 1e+21, "900 K": 1e+21}, "seebeck_coefficient_at_that_power_factor_microvolt_per_K": {"300 K": 210, "600 K": 269, "900 K": 303}, "gap_of_these_bands_eV": 7.73}, "structure": {"cell": {"a": 5.699, "b": 4.561, "c": 13.392, "beta": 114.58}, "sites": [["N", "4e", 0.1692, 0.2243, 0.3993], ["H", "4e", 0.0571, 0.0397, 0.3885], ["H", "4e", 0.0606, 0.0874, 0.8867], ["H", "4e", 0.2574, 0.2183, 0.347], ["H", "4e", 0.3141, 0.2279, 0.4782], ["Be", "4e", 0.4162, 0.1569, 0.1787], ["F", "4e", 0.1277, 0.2213, 0.1298], ["F", "4e", 0.4507, 0.738, 0.3934], ["F", "4e", 0.4539, 0.6848, 0.7056]], "relaxed_in": "r²SCAN+rVV10", "starting_structure": "a measured one from the Crystallography Open Database"}, "ground_state": {"method": "r²SCAN+rVV10", "program": "dft", "energy_above_hull_meV_per_atom": 0, "magnetic_order": "none"}, "notes_on_the_results": {"notes": ["The holes are so heavy that they may hop rather than move in bands, which the calculation assumes.", "The bands have a gap of 7.73 eV, against a gap of 7.73 eV without spin–orbit coupling. Without spin–orbit coupling the ground state has a narrower gap, of 7.61 eV, but these bands' own was kept.", "The sums count the calculated bands' states within 1.2 eV of the band edges, with BoltzTraP2's limit on the Fermi function's argument (fd._FD_XMAX) set to 60. For the second set, our script finds the mean squared velocity at each energy in bins of 0.005 meV, on up to eight randomly shifted k-meshes.", "BoltzTraP2 interpolated the bands from 643 k-points that symmetry leaves distinct, and misses further points near the edges by about 1 meV. The crystal's lattice planes lie up to 12.2 Å apart, so each k-point near a band edge was put on a line of 16 across the zone, at right angles to those planes. As a check, the sums were repeated with lines of half as many, and with a Fourier series that is smoother from one line to the next, each time with other random shifts. That changes the given tables of Seebeck coefficients and conductivities by 3% or less, with a coefficient's size taken as at least 86 μV/K and at most 500. Any that it changes by over 5%, or doesn't give, is null, as is an axis's coefficient wherever its conductivity is. So is any mass or power factor that rests on one, or itself changes by over 10%, or whose best doping isn't settled.", "The highest power factor is sought among the dopings of 10¹⁷ to 10²¹ per cm³ that give the coefficient the carriers' own sign, and leave the Fermi level within 0.5 eV of the gap. At 300, 600 and 900 K it is still rising at one of those limits.", "The remaining notes are on the crystal's structure and ground state.", "Its volume ends 7% smaller than in the measured structure from which it began. The calculation leaves out thermal and zero-point expansion.", "The crystal's relaxation began in space group Pc with 36 atoms in the primitive cell, and ended within 0.03 Å of the higher symmetry of space group P2_1/c."]}, "run_times": {"this_property": ["r²SCAN single point (36 atoms, 32 k-points): 15 s on 4 vCPUs (AMD EPYC).", "r²SCAN single point (36 atoms, 120 k-points): 12 s on 16 vCPUs (AMD EPYC).", "r²SCAN single point with band energies, 2 runs (36 atoms, 32 k-points): 9 s (bands at 19 k-points) and 15 s (bands at 88 k-points) on 16 vCPUs (AMD EPYC).", "r²SCAN+SOC single point with band energies, 3 runs (36 atoms, 32 k-points): from 36 s (bands at 39 k-points) to 64 s (bands at 89 k-points) on 16 vCPUs (AMD EPYC), summing to 2.4 min.", "r²SCAN+SOC single point with band energies, 3 runs (36 atoms, 32 k-points, bands at 172 k-points): 2.5 to 3.5 min each on 16 vCPUs (Intel Xeon), summing to 8.8 min.", "BoltzTraP2, band interpolation and Boltzmann transport, 3 runs (36 atoms, 22 bands): from 40 s (327 irreducible k-points) to 63 s (643 irreducible k-points) on 4 vCPUs, summing to 2.4 min.", "Together these used 3.3 vCPU-hours."]}}